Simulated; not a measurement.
{"material": "amorphous SiO₂/largely crystalline HfO₂ with an oxide layer of 50% Ba and 50% Sc", "family": "dipole layers between amorphous silica and largely crystalline hafnia", "design": {"dopant": "Sc", "codopant": "Ba", "share": 50}, "added_cations_1e14_per_cm2": {"Ba": 3.63, "Sc": 3.63}, "method": "Learned potentials made this structure. NEP89 quenched the two films, and PET-MAD relaxed them, and then, with every mass set to 25 u, melted the middle of the stack at 5000 K, held it at 3200 K for 4.5 ps, cooled it to 1400 K in 9 ps and then to 100 K, and relaxed it. r²SCAN at 500 eV (PAW, Γ point, dipole correction) then relaxed it for up to 12 steps, towards 0.12 eV/Å. Atoms tagged 0 stayed where the potentials put them, and those tagged 2 moved as one body. The undoped stacks' and crystalline oxides' values were calculated beforehand in the DFT code, with the same PAW files. A threshold shift is the vacuum step of a blank, which is the same stack with a layer of HfO₂, less this stack's.", "check_against_measurements": "This method missed its check: for six elements, differences between mean shifts were 0.32 V off, where 0.25 was allowed and predicting no change gives 0.44. That supports a large change's direction, and not its size. The other quantities are unchecked. No measured shift was compared for Ba. Measured with Sc alone, in other stacks: −0.05 V for a whole film of its oxide, with fixed charge taken out (Adachi et al., ECS Transactions 11(4), 157, 2007).", "limits": "There is no silicon channel, gate metal or fixed charge, and the layer was put at the interface by hand. The potentials have no explicit long-range electrostatics. PET-MAD's energies favour large dipoles more than r²SCAN's do, so it probably exaggerates differences between layers. The slab's free faces can set its gap. The melt's height is fixed by an assumed volume for each oxide, which the added thickness mostly repeats.", "note": "This is one small glass. Its step scatters from glass to glass by 0.6 to 1.2 V, depending on the layer, so only the mean of many is a prediction. A state's shares are as the DFT code divides it among the atoms, and another division would give other shares.", "zero_of_the_shifts": "The blank only adds HfO₂ to HfO₂, which should shift nothing, yet its vacuum step lies 0.26 ± 0.05 V from that of the stack with no layer, for an unknown cause. So the zero of these shifts is unsure by about that much, and those from the blank were mostly more negative than the measured ones.", "threshold_shift_of_all_cells_V": {"mean": -0.88, "standard_error": 0.081, "cells": 128, "mean_from_the_stack_with_no_layer": -0.615}, "r2SCAN": {"vacuum_step_hafnia_less_silica_eV": -0.568, "slab_gap_eV": 3.981, "highest_filled_state_shares": {"O": 0.95, "Si": 0.0, "Hf": 0.04, "Ba": 0.01, "Sc": 0.0}, "lowest_empty_state_shares": {"O": 0.39, "Si": 0.0, "Hf": 0.61, "Ba": 0.0, "Sc": 0.0}, "threshold_shift_V": -0.577, "largest_force_left_eV_per_angstrom": 0.066, "dopants": {"Ba": {"effective_coordination_number": 4.92, "oxygen_bond_angstrom": 2.671, "share_of_its_oxygens_on_Si": 0.47, "share_of_its_oxygens_on_Hf": 0.47}, "Sc": {"effective_coordination_number": 4.54, "oxygen_bond_angstrom": 2.059, "share_of_its_oxygens_on_Si": 0.5, "share_of_its_oxygens_on_Hf": 0.44}}, "Si_O_Si_bridges": 41, "oxygens_on_one_Si": 14, "O_O_bonds": 0}, "structure_from_the_learned_potentials": {"cell_angstrom": [10.5, 10.5, 29.0], "elements": "O O O O O O O O O Si O O Si Si O Si Si Si O O O O O O O Si O O O O O Si O O O O O O O O O O Si Si Si O Si O O O Si O O O Si Si O O Si Si Si O Si O Si Si O O Si O Si Si O Hf O O Hf Hf Hf O O Hf Hf O O O O Hf O O O O Hf Hf Hf Hf Hf O O O O Hf Hf O O O Hf O Hf O O O Hf Hf O O Hf O O Hf O Hf O O O Hf Hf O O O O O O Hf O O O O O O O O O O O O O O O O Ba Sc Sc O Ba Ba Ba Sc O O Sc O", "tags": "011011101101010001010010001001110010000111001101111111010001000001001111211122121221111211221111112221122222122211212222221212211111221222121111111111111111111111", "positions_angstrom": [[2.528, 2.356, 7.768], [3.314, 9.344, 9.854], [9.009, 10.259, 10.746], [9.384, 2.866, 5.495], [2.3, 2.697, 12.713], [2.944, 5.869, 13.236], [7.655, 3.27, 13.062], [5.701, 1.542, 8.153], [4.578, 1.21, 10.308], [2.073, 8.305, 9.801], [9.777, 0.232, 5.765], [2.106, 7.352, 11.128], [1.121, 2.605, 8.542], [8.394, 9.918, 12.231], [4.651, 5.591, 5.225], [5.046, 5.304, 8.38], [5.757, 1.38, 6.54], [9.813, 9.289, 9.743], [10.267, 6.33, 7.581], [9.325, 10.333, 13.433], [6.161, 8.542, 7.883], [0.676, 4.146, 8.385], [4.391, 10.006, 12.277], [8.3, 8.687, 6.213], [2.06, 7.514, 8.366], [2.782, 2.344, 6.149], [5.277, 1.853, 13.16], [6.246, 7.569, 5.44], [6.214, 5.723, 7.348], [9.571, 7.74, 10.233], [0.901, 9.412, 9.928], [1.742, 6.079, 12.154], [2.756, 3.814, 5.462], [6.211, 10.37, 6.066], [6.593, 2.682, 10.839], [10.495, 1.789, 7.701], [9.468, 9.701, 8.219], [2.093, 6.323, 6.056], [4.251, 1.66, 5.927], [5.725, 9.125, 10.302], [1.358, 2.326, 10.126], [8.226, 5.813, 12.056], [6.706, 8.83, 6.386], [8.045, 3.649, 6.082], [4.474, 10.115, 10.627], [5.893, 8.714, 16.919], [3.29, 5.213, 6.044], [8.016, 8.308, 12.223], [0.529, 6.387, 13.193], [4.816, 6.664, 9.282], [5.604, 0.256, 13.105], [5.256, 3.924, 9.23], [7.143, 7.05, 10.021], [1.615, 4.771, 11.196], [1.117, 7.121, 7.095], [6.199, 3.052, 12.464], [1.428, 1.684, 5.501], [7.371, 4.934, 5.253], [9.78, 4.975, 8.347], [1.283, 3.192, 11.548], [6.162, 5.963, 5.742], [6.855, 2.518, 6.105], [9.676, 9.382, 6.649], [8.59, 4.231, 7.522], [10.389, 1.69, 6.069], [5.958, 7.859, 9.314], [3.717, 4.89, 7.574], [0.492, 8.458, 6.403], [8.347, 7.116, 11.117], [9.189, 5.057, 9.815], [5.52, 2.348, 9.57], [5.573, 7.138, 16.432], [3.55, 9.073, 23.775], [1.973, 1.111, 19.481], [8.68, 8.336, 18.752], [5.164, 3.439, 18.022], [1.801, 2.673, 23.344], [1.801, 7.922, 23.342], [4.666, 0.168, 16.184], [7.052, 6.632, 23.711], [0.195, 4.398, 15.771], [3.55, 5.258, 22.244], [5.301, 7.921, 23.343], [3.065, 9.663, 15.868], [6.974, 2.76, 19.645], [5.153, 4.23, 12.761], [8.53, 0.291, 18.032], [0.054, 0.008, 22.243], [3.978, 7.109, 16.207], [3.93, 1.958, 15.816], [0.048, 3.823, 23.768], [5.3, 9.388, 21.955], [6.916, 9.487, 18.532], [5.163, 1.778, 19.612], [7.16, 4.086, 17.989], [10.329, 9.537, 18.165], [3.23, 3.397, 17.365], [7.085, 5.523, 20.029], [0.052, 6.634, 23.711], [3.552, 1.383, 23.717], [1.801, 4.137, 21.953], [5.208, 6.552, 19.584], [2.518, 8.218, 17.159], [8.803, 9.392, 21.951], [1.803, 1.41, 21.763], [8.804, 6.663, 21.756], [8.801, 2.671, 23.337], [0.052, 9.075, 23.768], [8.619, 1.542, 19.634], [7.048, 3.821, 23.764], [5.298, 1.409, 21.757], [7.052, 1.382, 23.708], [8.824, 6.506, 19.536], [1.917, 6.298, 19.575], [5.301, 6.66, 21.759], [0.8, 7.694, 18.566], [5.299, 2.672, 23.338], [8.8, 4.14, 21.949], [8.806, 1.412, 21.755], [0.05, 5.257, 22.242], [1.803, 6.659, 21.759], [7.051, 0.005, 22.242], [0.03, 5.472, 20.065], [3.551, 3.824, 23.77], [5.973, 6.108, 17.687], [7.05, 5.257, 22.242], [3.551, 0.006, 22.248], [9.172, 2.974, 18.413], [1.863, 10.022, 18.265], [3.634, 5.375, 20.211], [1.452, 2.39, 17.823], [3.671, 0.261, 20.175], [1.804, 9.386, 21.951], [8.802, 7.924, 23.339], [6.998, 0.262, 20.15], [3.551, 6.632, 23.714], [0.051, 1.382, 23.714], [5.298, 4.138, 21.948], [3.477, 7.505, 18.859], [7.051, 9.073, 23.768], [3.348, 2.614, 19.403], [7.495, 3.46, 16.231], [2.012, 5.012, 18.031], [8.818, 5.482, 17.862], [6.964, 0.189, 12.271], [6.398, 6.76, 15.117], [10.397, 9.826, 16.293], [5.47, 0.535, 18.011], [10.478, 0.436, 19.945], [3.103, 4.332, 15.531], [8.541, 5.396, 14.732], [3.697, 3.25, 13.982], [8.663, 3.944, 11.356], [6.202, 8.192, 19.759], [9.073, 1.528, 15.523], [5.261, 6.849, 12.902], [0.979, 9.116, 14.059], [0.12, 4.176, 17.708], [10.251, 3.128, 12.047], [1.316, 7.33, 15.871], [1.636, 5.634, 15.0], [5.759, 10.208, 14.581]]}, "structure_after_r2SCAN": {"cell_angstrom": [10.5, 10.5, 29.0], "elements": "O O O O O O O O O Si O O Si Si O Si Si Si O O O O O O O Si O O O O O Si O O O O O O O O O O Si Si Si O Si O O O Si O O O Si Si O O Si Si Si O Si O Si Si O O Si O Si Si O Hf O O Hf Hf Hf O O Hf Hf O O O O Hf O O O O Hf Hf Hf Hf Hf O O O O Hf Hf O O O Hf O Hf O O O Hf Hf O O Hf O O Hf O Hf O O O Hf Hf O O O O O O Hf O O O O O O O O O O O O O O O O Ba Sc Sc O Ba Ba Ba Sc O O Sc O", "tags": "011011101101010001010010001001110010000111001101111111010001000001001111211122121221111211221111112221122222122211212222221212211111221222121111111111111111111111", "positions_angstrom": [[2.528, 2.356, 7.768], [3.286, 9.417, 9.778], [8.956, 10.309, 10.661], [9.384, 2.866, 5.495], [2.352, 2.759, 12.588], [2.927, 5.684, 13.091], [7.652, 3.303, 12.992], [5.701, 1.542, 8.153], [4.549, 1.256, 10.268], [2.091, 8.328, 9.782], [9.777, 0.232, 5.765], [2.239, 7.349, 11.076], [1.121, 2.605, 8.542], [8.303, 10.039, 12.143], [4.651, 5.591, 5.225], [5.046, 5.304, 8.38], [5.757, 1.38, 6.54], [9.802, 9.305, 9.742], [10.267, 6.33, 7.581], [9.22, 10.54, 13.305], [6.161, 8.542, 7.883], [0.676, 4.146, 8.385], [4.324, 10.101, 12.236], [8.3, 8.687, 6.213], [2.06, 7.514, 8.366], [2.782, 2.344, 6.149], [5.214, 2.009, 13.01], [6.246, 7.569, 5.44], [6.214, 5.723, 7.348], [9.546, 7.766, 10.226], [0.889, 9.397, 9.97], [1.727, 6.091, 12.069], [2.756, 3.814, 5.462], [6.211, 10.37, 6.066], [6.624, 2.702, 10.761], [10.495, 1.789, 7.701], [9.468, 9.701, 8.219], [2.093, 6.323, 6.056], [4.251, 1.66, 5.927], [5.657, 9.125, 10.297], [1.317, 2.314, 10.116], [8.296, 5.909, 12.087], [6.706, 8.83, 6.386], [8.045, 3.649, 6.082], [4.436, 10.169, 10.588], [5.644, 8.785, 16.753], [3.29, 5.213, 6.044], [7.972, 8.416, 12.194], [0.598, 6.592, 13.101], [4.809, 6.67, 9.27], [5.549, 0.415, 13.001], [5.236, 3.933, 9.218], [7.113, 7.074, 10.059], [1.447, 4.809, 11.111], [1.117, 7.121, 7.095], [6.211, 3.152, 12.348], [1.428, 1.684, 5.501], [7.371, 4.934, 5.253], [9.78, 4.975, 8.347], [1.255, 3.214, 11.512], [6.162, 5.963, 5.742], [6.855, 2.518, 6.105], [9.676, 9.382, 6.649], [8.59, 4.231, 7.522], [10.389, 1.69, 6.069], [5.942, 7.868, 9.315], [3.717, 4.89, 7.574], [0.492, 8.458, 6.403], [8.33, 7.195, 11.142], [9.172, 5.062, 9.802], [5.527, 2.367, 9.55], [5.341, 7.257, 16.149], [3.442, 9.215, 23.418], [1.868, 1.313, 19.178], [8.687, 8.504, 18.101], [5.07, 3.547, 17.768], [1.693, 2.814, 22.988], [1.693, 8.063, 22.986], [4.525, 0.417, 15.961], [6.944, 6.774, 23.354], [0.153, 4.673, 15.609], [3.442, 5.399, 21.888], [5.193, 8.062, 22.986], [3.027, 9.818, 15.482], [6.872, 2.857, 19.366], [5.231, 4.396, 12.538], [8.411, 0.493, 17.662], [-0.054, 0.149, 21.887], [3.75, 7.207, 15.855], [3.744, 2.167, 15.637], [-0.06, 3.965, 23.412], [5.191, 9.529, 21.598], [6.904, 9.62, 18.163], [5.06, 1.922, 19.294], [7.045, 4.24, 17.74], [10.259, 9.813, 17.74], [3.12, 3.613, 17.164], [6.93, 5.576, 19.695], [-0.056, 6.775, 23.354], [3.444, 1.525, 23.36], [1.693, 4.278, 21.596], [5.11, 6.755, 19.268], [2.459, 8.485, 16.884], [8.695, 9.533, 21.594], [1.695, 1.552, 21.406], [8.696, 6.804, 21.4], [8.693, 2.812, 22.981], [-0.056, 9.216, 23.412], [8.514, 1.694, 19.291], [6.94, 3.963, 23.407], [5.189, 1.55, 21.4], [6.944, 1.523, 23.351], [8.53, 6.813, 19.21], [1.803, 6.576, 19.261], [5.193, 6.801, 21.403], [0.833, 8.048, 18.294], [5.191, 2.813, 22.981], [8.692, 4.282, 21.593], [8.698, 1.553, 21.398], [-0.058, 5.398, 21.886], [1.695, 6.8, 21.403], [6.943, 0.147, 21.885], [-0.11, 5.752, 19.668], [3.443, 3.966, 23.414], [5.741, 6.193, 17.371], [6.942, 5.398, 21.886], [3.443, 0.148, 21.892], [9.042, 3.195, 18.142], [1.839, 10.339, 17.838], [3.537, 5.578, 19.847], [1.301, 2.688, 17.647], [3.563, 0.404, 19.829], [1.696, 9.527, 21.594], [8.694, 8.065, 22.982], [6.934, 0.328, 19.803], [3.442, 6.773, 23.358], [-0.057, 1.524, 23.358], [5.19, 4.28, 21.592], [3.473, 7.774, 18.584], [6.943, 9.214, 23.411], [3.253, 2.798, 19.173], [7.405, 3.762, 15.941], [1.918, 5.319, 17.703], [8.631, 5.722, 17.584], [6.852, 0.269, 12.094], [6.209, 6.979, 14.842], [10.376, 10.234, 15.914], [5.416, 0.667, 17.727], [10.38, 0.591, 19.58], [3.112, 4.563, 15.387], [8.533, 5.903, 14.784], [3.679, 3.581, 13.782], [8.74, 4.037, 11.424], [6.624, 8.101, 19.416], [9.152, 1.994, 15.127], [5.136, 6.978, 12.648], [0.961, 9.408, 13.794], [-0.004, 4.458, 17.564], [10.265, 3.082, 12.107], [1.144, 7.655, 15.672], [1.662, 5.895, 14.97], [5.777, 10.467, 14.496]]}, "run_times": ["melt and quench of 2 cells with the learned potential PET-MAD, 64 runs (162 atoms): 1,989 to 7,762 s each on 4 vCPUs (AMD EPYC, Intel Xeon).", "r²SCAN relaxation, 128 runs (162 atoms): 109 to 644 s each on 16 vCPUs (AMD EPYC, Intel Xeon).", "HSE06 single point, 4 runs (162 atoms): 524 to 730 s each on 16 vCPUs (AMD EPYC)."]}